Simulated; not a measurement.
{"formula": "Ta2MnFe", "space_group": "Fm-3m", "property": "magnetic ground state among collinear orders", "method": {"name": "r²SCAN", "program": "dft", "known_error": "On metals of V to Ni other than oxides and halides in our tests, it told rightly whether a magnet has a net moment or is an antiferromagnet in 82 of 96, made strong magnets' net moments 14% too large on average, and gave moments to 13 of 22 that have no magnetic order. Its competing phases and elements may have used any of our builds. Put on one zero, their energies agreed within 0.13 meV per atom in nine of ten, but about one magnetic run in fifty ended in another state."}, "notes": ["The moments are spins alone, and a site's is that within a sphere whose radius is about 0.4 of its atom's shortest bond.", "The values with spin–orbit coupling rest on a further run, with no atom moved and the spins started along c. All the others leave it out.", "r²SCAN puts the magnetic metals Cr, Fe and Co too low in energy beside many of their compounds, so one that has been made can seem unstable, most of all where that element is among its competing phases.", "Plain r²SCAN's moments in the antiferromagnetic metals that we tested were about right where the measured ones are large, but 1 to 2 μB too high where those are about 2 μB or less. Plain r²SCAN also gives moments, small or large, to many metals that have no magnetic order."], "caution": "Some of these results are doubtful; see the notes after them.", "structure": {"cell": {"a": 6.105}, "sites": [["Ta", "8c", 0.25, 0.25, 0.25], ["Mn", "4a", 0, 0, 0], ["Fe", "4b", 0.5, 0.5, 0.5]], "relaxed_in": "r²SCAN", "starting_structure": "a calculated one from the Alexandria database"}, "values": {"magnetic_order": "antiferromagnetic", "kind_of_order_is_decided_in_this_method": true, "net_moment_μB_per_formula_unit": 0.0, "site_moments_μB": {"Mn": [0.14, -0.14], "Fe": [1.54, -1.54]}, "with_spin_orbit": {"sizes_of_spin_moments_μB": {"Mn": 0.17, "Fe": 1.55}}, "without_it_on_the_same_k_points": {"sizes_of_spin_moments_μB": {"Mn": 0.15, "Fe": 1.53}}, "list_of_orders": [{"order": "the ground state's order (spins opposed in 2/3 of the Fe–Fe pairs at 4.32 Å and none at 6.10 Å)", "energy_meV_per_magnetic_atom": -35}, {"order": "parallel spins", "energy_meV_per_magnetic_atom": 0}, {"order": "spins opposed in 2/3 of the Fe–Fe pairs at 4.32 Å and 1/3 at 6.10 Å", "energy_meV_per_magnetic_atom": 4.6}, {"order": "spins opposed in half of the Fe–Fe pairs at 4.32 Å and all at 6.10 Å", "energy_meV_per_magnetic_atom": 66}]}, "ground_state": {"method": "r²SCAN", "program": "dft", "energy_above_hull_meV_per_atom": 44}, "notes_on_the_results": {"notes": ["By their coarse meshes of k-points, the list's energies can be several meV off.", "Spins are opposed in 2/3 of the Fe–Fe pairs at 4.32 Å and in none at 6.10 Å. The spins form alternating (100) layers, 3.1 Å apart.", "This is the lowest state found from 14 collinear starts. The list's distances and energies, per Fe, are from rougher runs with fewer k-points, on the structure relaxed from parallel spins. With the full k-points, and relaxed only where that promised a gain, this state lies 34 meV per Fe below parallel spins. Relaxing this order promised next to no gain, so its structure is the one to which the parallel start relaxed. The list leaves out the state without moments, which lies at +270."]}}